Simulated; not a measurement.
{"material": "amorphous Si₄₆N₃₁C₂₃ at 2.801 g/cm³", "family": "covalent amorphous films", "design": {"base": "Si", "second": "C", "second_percent": 23, "third": "N", "third_percent": 31, "fourth": null, "fourth_percent": 0, "packing": 99}, "nominal_atomic_percent": {"C": 23.0, "N": 31.0, "Si": 46.0}, "method": "One cell of this glass, which learned potentials quenched from the melt and DFT then relaxed. One cell's values scatter about the glass's. Springs hindered gas molecules from forming while it was hot, and where there is Si they also hinder any O from bonding to C or H. The density is an input. So fast a quench leaves far more dangling bonds than a real film has, and the composition may really crystallise or unmix. VASP then calculated the cells in r²SCAN+rVV10 at one k-point, without spin. A cell counts as relaxed if no force is over 0.15 eV/Å. A learned potential proposes how the ions follow a strain or a field, and directions in which it slides are pinned. That can leave one cell's modulus a fifth too high. The moduli are Voigt's averages, an upper bound. Neighbours are counted within 0.4 Å of the sum of their covalent radii but not across four-membered rings, and their means are over the atoms other than hydrogen. The mean bond length averages each kind of bond's median, and leaves out bonds to hydrogen. The formation energy is from the elements' crystals and molecules, whose runs had their own cutoff and k-meshes, with no correction. The electrons' responses are plain r²SCAN's. The spectrum is of independent electrons on a finer mesh, with the empty bands raised by HSE06's shift. The index is at 633 nm, from ε∞ in a finite field, with that spectrum's dispersion. A defect's absorption can pull a cell's index below √ε∞.", "check_against_measurements": {"summary": "Against measurements on deposited films, at their measured densities, this method's mean error, and its root-mean-square error in a change, were: Young's modulus 15% high and 31% (9 cases, and 4 with no value); index 31% high and 76% (10 cases, and 7 with no value); dielectric constant κ 4% low and 23% (13 cases, and 1 with no value). Over amorphous materials of all sorts, they were 1% high and 2% for 50 bond lengths, and 1% high and 13% for 53 coordination numbers. The index did no better than predicting no change. No formation energy or thermal conductivity was compared.", "properties": {"Young's modulus": {"bar": "missed, with an error in a change of 31%, against a bar of 22% and 143% for predicting no change", "least_change_taken_as_resolved": "37%"}, "dielectric constant κ": {"bar": "missed, with an error in a change of 23%, against a bar of 15% and 40% for predicting no change", "least_change_taken_as_resolved": "27%"}, "mean bond length": {"bar": "missed, with an error in a change of 2.7% among films, against a bar of 2% and 22% for predicting no change", "least_change_taken_as_resolved": "4%"}, "mean coordination number": {"bar": "missed, with an error in a change of 13% (15% among films), against a bar of 10% and 69% for predicting no change", "least_change_taken_as_resolved": "17%"}}, "failed": {"refractive index": "an error in a change of 76%, against a bar of 3.5% and 18% for predicting no change"}}, "atoms_in_the_cell": {"C": 23, "N": 30, "Si": 45}, "density_g_per_cm3": 2.801, "youngs_modulus_gpa": 265.593, "mean_coordination": 3.755, "mean_bond_length_angstrom": 1.846, "formation_energy_ev_per_atom": -0.474, "pressure_gpa": -9.949, "bulk_modulus_gpa": 142.68, "shear_modulus_gpa": 111.616, "failures": [], "structure_from_the_learned_potential": {"cubic_cell_side_angstrom": 10.514, "positions_angstrom": {"C": [[7.008, 2.79, 1.759], [8.578, 3.829, 6.698], [7.569, 5.254, 3.985], [8.035, 9.969, 7.975], [6.963, 2.122, 4.429], [4.957, 4.648, 3.732], [9.875, 3.512, 4.378], [8.789, 8.621, 5.046], [8.407, 0.028, 2.58], [1.228, 3.272, 0.447], [4.335, 2.778, 0.024], [9.543, 9.093, 10.499], [8.95, 4.722, 1.019], [1.804, 7.945, 5.396], [6.053, 5.558, 1.073], [3.962, 7.679, 2.624], [8.696, 7.502, 2.051], [4.765, 0.163, 9.268], [10.02, 2.706, 3.064], [3.077, 5.232, 1.717], [2.155, 0.576, 9.891], [9.441, 0.838, 5.552], [5.18, 0.394, 2.315]], "N": [[1.471, 2.064, 5.533], [5.595, 7.072, 5.783], [4.195, 1.371, 5.212], [7.752, 6.79, 9.766], [0.765, 6.413, 0.619], [9.864, 4.764, 9.146], [2.733, 10.144, 3.541], [6.292, 1.91, 7.311], [3.235, 2.632, 7.654], [1.888, 0.138, 6.904], [2.82, 0.281, 0.777], [2.901, 8.374, 8.113], [6.242, 8.384, 0.631], [5.921, 4.756, 6.645], [0.524, 0.542, 2.178], [3.239, 5.768, 6.924], [6.293, 10.135, 6.027], [3.16, 7.813, 10.427], [2.746, 2.473, 2.967], [2.766, 5.059, 9.313], [1.292, 8.415, 1.911], [0.038, 8.619, 7.391], [5.036, 6.675, 8.769], [0.135, 2.113, 8.153], [6.411, 8.633, 3.555], [1.061, 4.378, 6.905], [10.34, 6.194, 5.458], [6.998, 4.01, 9.297], [9.497, 1.7, 0.285], [2.078, 4.755, 4.546]], "Si": [[2.867, 1.51, 6.319], [6.052, 3.703, 0.308], [8.136, 8.731, 3.389], [1.73, 6.048, 5.722], [7.972, 8.089, 0.435], [9.092, 5.028, 5.082], [2.639, 4.332, 7.741], [0.996, 3.639, 5.246], [6.026, 5.54, 5.021], [2.922, 4.092, 0.278], [6.554, 3.665, 3.421], [8.218, 9.94, 6.134], [1.147, 2.361, 2.153], [9.499, 0.165, 1.056], [6.031, 6.843, 10.189], [3.253, 8.577, 4.232], [3.18, 9.408, 9.513], [5.384, 8.852, 2.16], [4.478, 0.941, 0.684], [8.636, 2.513, 5.371], [9.451, 9.186, 8.61], [6.361, 0.243, 8.044], [3.706, 1.043, 3.537], [1.879, 9.982, 2.079], [0.574, 1.846, 9.848], [0.128, 4.881, 0.239], [4.692, 5.906, 2.299], [7.903, 5.799, 2.16], [6.886, 3.618, 7.558], [5.507, 8.675, 5.077], [1.761, 8.923, 6.999], [8.871, 2.961, 1.483], [6.871, 1.157, 2.703], [0.45, 1.155, 6.648], [10.121, 3.794, 7.775], [3.282, 6.83, 8.98], [4.984, 6.14, 7.129], [9.78, 0.872, 3.578], [2.452, 7.111, 1.364], [8.295, 5.111, 9.809], [5.872, 1.344, 5.695], [10.401, 7.759, 1.177], [3.164, 4.216, 3.326], [10.29, 7.897, 5.64], [3.649, 1.721, 9.071]]}}, "structure_relaxed_by_dft": {"cubic_cell_side_angstrom": 10.514, "positions_angstrom": {"C": [[7.005, 2.795, 1.759], [8.574, 3.843, 6.694], [7.559, 5.263, 3.982], [8.047, 9.979, 7.973], [6.977, 2.119, 4.425], [4.958, 4.631, 3.733], [9.866, 3.523, 4.382], [8.788, 8.614, 5.04], [8.407, 0.024, 2.577], [1.234, 3.261, 0.452], [4.341, 2.785, 0.018], [9.551, 9.096, 10.496], [8.947, 4.725, 1.017], [1.812, 7.937, 5.393], [6.062, 5.552, 1.078], [3.96, 7.672, 2.627], [8.69, 7.505, 2.046], [4.776, 0.178, 9.279], [10.024, 2.714, 3.068], [3.074, 5.236, 1.722], [2.157, 0.574, 9.896], [9.442, 0.836, 5.549], [5.185, 0.394, 2.311]], "N": [[1.475, 2.061, 5.526], [5.583, 7.075, 5.788], [4.209, 1.367, 5.209], [7.751, 6.794, 9.764], [0.771, 6.399, 0.66], [9.872, 4.763, 9.146], [2.737, 10.142, 3.539], [6.315, 1.909, 7.307], [3.23, 2.637, 7.648], [1.899, 0.132, 6.901], [2.802, 0.295, 0.792], [2.906, 8.358, 8.116], [6.24, 8.379, 0.632], [5.925, 4.762, 6.65], [0.513, 0.55, 2.181], [3.233, 5.756, 6.903], [6.296, 10.133, 6.019], [3.147, 7.814, 10.437], [2.753, 2.471, 2.969], [2.747, 5.061, 9.31], [1.289, 8.416, 1.926], [0.052, 8.616, 7.382], [5.023, 6.646, 8.782], [0.131, 2.117, 8.142], [6.407, 8.639, 3.558], [1.057, 4.376, 6.897], [10.345, 6.206, 5.465], [7.003, 4.013, 9.302], [9.484, 1.7, 0.28], [2.065, 4.755, 4.53]], "Si": [[2.873, 1.509, 6.309], [6.053, 3.7, 0.309], [8.138, 8.735, 3.382], [1.723, 6.044, 5.708], [7.975, 8.102, 0.43], [9.086, 5.047, 5.082], [2.632, 4.336, 7.735], [0.995, 3.631, 5.241], [6.024, 5.541, 5.02], [2.926, 4.09, 0.282], [6.56, 3.663, 3.427], [8.226, 9.942, 6.126], [1.15, 2.354, 2.158], [9.491, 0.16, 1.049], [6.032, 6.833, 10.19], [3.25, 8.577, 4.231], [3.185, 9.403, 9.509], [5.384, 8.857, 2.16], [4.465, 0.939, 0.687], [8.64, 2.517, 5.38], [9.463, 9.192, 8.61], [6.374, 0.254, 8.062], [3.718, 1.041, 3.533], [1.873, 9.987, 2.08], [0.56, 1.853, 9.839], [0.133, 4.871, 0.247], [4.698, 5.901, 2.297], [7.889, 5.805, 2.151], [6.891, 3.625, 7.563], [5.51, 8.678, 5.078], [1.777, 8.912, 6.995], [8.866, 2.964, 1.479], [6.881, 1.158, 2.703], [0.453, 1.148, 6.644], [10.112, 3.797, 7.769], [3.272, 6.824, 8.998], [4.973, 6.136, 7.133], [9.773, 0.879, 3.572], [2.438, 7.099, 1.379], [8.302, 5.116, 9.81], [5.886, 1.348, 5.693], [10.394, 7.75, 1.2], [3.163, 4.212, 3.322], [10.289, 7.908, 5.649], [3.66, 1.737, 9.069]]}}, "run_times": ["melt and quenches on learned NEPs in LAMMPS, and an anneal on PET-MAD-S 1.6, 6 runs (98 to 102 atoms): 4,656 to 4,943 s each on 4 vCPUs (AMD EPYC).", "r²SCAN+rVV10 relaxation in VASP, 6 runs (98 to 102 atoms): 278 to 1,289 s each on 16 vCPUs (AMD EPYC, Intel Xeon).", "r²SCAN response to a field in VASP, 4 runs (98 to 102 atoms): 565 to 1,385 s each on 16 vCPUs (AMD EPYC, Intel Xeon).", "r²SCAN+rVV10 force constants in VASP, 4 runs (98 to 102 atoms): 331 to 681 s each on 16 vCPUs (Intel Xeon).", "r²SCAN+rVV10 elastic constants in VASP, 6 runs (98 to 102 atoms): 484 to 839 s each on 16 vCPUs (AMD EPYC, Intel Xeon).", "HSE06 levels in VASP, 4 runs (98 to 102 atoms): 96 to 146 s each on 16 vCPUs (AMD EPYC, Intel Xeon).", "r²SCAN optical spectrum in VASP, 4 runs (98 to 102 atoms): 426 to 528 s each on 16 vCPUs (AMD EPYC)."]}